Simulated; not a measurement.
{"formula": "MgAg3Zn2", "space_group": "Cmmm", "property": "optical response and colour of a metal", "method": {"name": "r²SCAN", "program": "dft", "known_error": "In our tests on 21 metals, its reflectance near 633 nm missed the measured one by 4 percentage points in the median, but by 19 to 28 in copper, TiN and AuAl₂, and in an earlier test by 38 in VN."}, "notes": ["The spectrum is that of independent particles, without local fields or spin–orbit coupling. The free electrons' damping isn't calculated, but taken as 0.1 eV. The transitions between bands are smeared by 0.1 eV, and their lifetimes, which would smooth peaks and dips, are left out.", "A reflectance is a flat surface's at normal incidence, and the colour is that of its mirror reflection in daylight. They and ε are means over polarisations. The film is free-standing and has that mean ε, and the sunlight is AM1.5G. The sphere is far smaller than the wavelength, and a value for a range is a mean over photon energy. The dip is the lowest clear local minimum from 390 to 750 nm, and its place is only rough.", "r²SCAN puts the filled d bands of Ag too high, so any transitions from them begin too low, in a true metal by some tenths of an eV.", "The lowest plasmon is taken as the first energy at which ε₁ rises through zero with an ε₂ under 2, or under 5 if that zero is sharp."], "structure": {"cell": {"a": 4.502, "b": 13.423, "c": 3.226}, "sites": [["Mg", "2a", 0, 0, 0], ["Ag", "2c", 0.5, 0, 0.5], ["Ag", "4j", 0, 0.1752, 0.5], ["Zn", "4i", 0, 0.339, 0]], "relaxed_in": "r²SCAN", "starting_structure": "a calculated one from the Alexandria database"}, "values": {"unscreened_plasma_energy_of_free_electrons_eV": 7.93, "least_unscreened_plasma_energy_over_polarisations_eV": 7.4, "polarisation_of_plasmon_and_onset": "along a", "lowest_plasmon_eV": null, "interband_onset_eV": null, "reflectance_percent": {"450 nm": 60, "550 nm": 61, "633 nm": 73, "650 nm": 78}, "permittivity_at_633_nm": {"ε1": -10, "ε2": 7.5}, "dip_in_reflectance": {"wavelength_nm": 460, "reflectance_percent": 60}, "interband_ε2": {"0.5 eV": 99, "0.75 eV": 48, "1 eV": 14, "1.25 eV": 6.2, "1.5 eV": 4.1, "2 eV": 7.5, "3 eV": 11, "5 eV": 2.6}, "plasmonic_quality_−ε1/ε2_at_633_nm": 1.4, "colour_CIELAB": {"L*": 84, "a*": 5, "b*": 2, "C*": 6}, "sunlight_absorbed_by_an_opaque_piece_percent": 19, "daylight_through_a_10_nm_film_percent": 35, "width_of_hyperbolic_range_eV": 0.0, "absorption_of_a_small_sphere_in_water_um2_per_um3": {"400 to 700 nm": 19, "700 to 1350 nm": 1.1}, "mean_interband_ε2_from_800_to_2500_nm": 30}, "ground_state": {"method": "r²SCAN", "program": "dft", "energy_above_hull_meV_per_atom": 17, "magnetic_order": "none"}, "notes_on_the_results": {"notes": ["The free electrons' plasma energy is 7.93 eV (8.4 along a, 7.4 along b and 7.9 along c). The plasmon is given for light polarised along a, where the crystal conducts best. That polarisation's ε₁ first rises through zero at 7.52 eV, but with an ε₂ of 2.0 that is too damped to count as a plasmon. With such a loss a zero counts only if its width is under a fifth of its energy, and this one's width is more than that energy. That polarisation has no plasmon up to 21 eV. By axis, the lowest plasmons are: none under 8 eV (a zero at 7.52 eV is too damped) along a, 7.41 eV along b and none under 8 eV (a zero at 7.73 eV is too damped) along c.", "Up to 8 eV, the mean ε₂ of the transitions between bands has a local peak of 12 at 2.8 eV. For light polarised along a, the ε₂ of the transitions between bands is already over 1 at 0.3 eV, the lowest energy that is looked at, so no onset is given.", "At 633 nm, depending on the polarisation, it reflects 76% along a, 76% along b and 67% along c, a contrast of 9 points.", "Between 0.5 and 5 eV, a small sphere of it in water absorbs with its most prominent peak at 4.76 eV, where its cross-section for each volume is 186 μm² per μm³ and ε is −3.0 + 2.5i. The sphere's plasmon needs ε₁ near −3.5 and a small ε₂.", "From 7.41 eV to 7.73 eV, ε₁ is negative for one polarisation and positive for another, and that is the widest of several such stretches. But to count as hyperbolic it has to be larger in size than ε₂ in both, and no such range is 0.05 eV wide. Within that stretch it comes nearest at 7.53 eV, where ε is 0.00 + 2.0i along a, 0.07 + 1.9i along b and −0.08 + 1.9i along c."]}, "run_times": {"this_property": ["r²SCAN single point with independent-particle optics (6 atoms, 660 k-points, 330-point k-mesh for the optics, 77 bands, k·p interpolation between the k-points): 49 s on 4 vCPUs (AMD EPYC)."]}}